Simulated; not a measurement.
{"about": "The threshold displacement energy is the least kinetic energy that one atom of a crystal has to be given for a defect to be left behind. It decides which ions and electrons damage the crystal in plasma etching, ion implantation and electron microscopy, and it depends strongly on the direction of the kick.", "case": "O, bonded to 3 Hf, in HfO2 (monoclinic baddeleyite structure), kicked in one direction (about 3° off [1 0 0], 34° from pointing at a bonded neighbour)", "series": ["Displacing O, bonded to 3 Hf, in HfO2 (monoclinic baddeleyite structure), as the kick's direction (indexed in axes of about 5.1, 5.2 and 5.3 Å, with β = 99°) changes", "Displacing an atom X, bonded to 3 A, in crystals AX2 of the monoclinic baddeleyite structure, with the kick's direction fixed (about 3° off [1 0 0], 34° from pointing at a bonded neighbour), as the crystal changes"], "method": "Born–Oppenheimer molecular dynamics in r²SCAN, in VASP (plane waves to 400 eV, the PAW files Hf_pv, O_GW_new, the Γ point alone, no spin, and Gaussian smearing of 0.1 eV), in a cell of 192 atoms at the lattice constants of r²SCAN. One atom of the relaxed crystal is given the kick, and our own velocity Verlet integrator moves the atoms on VASP's forces. Friction on the half of the atoms that lie farthest from the kick stands in for the rest of the crystal. A trajectory ends once every atom is back on a site of its own element, though not necessarily its first one, or once the damage has stopped changing. What is left is then relaxed, and counts as damage if an atom is still out of place and the cell lies over 0.5 eV above the perfect one. The kick is raised in strides of 20%, or more while no atom gets far, and the first stride that leaves damage is halved. Where an atom first went over 1.8 bonds and came back, at under two thirds of the threshold, the kicks 9.5% on either side are tried too.", "limits": "The nuclei are classical and start at rest, with no thermal or zero-point motion, which would blur the threshold. The electrons stay in their lowest state without spin, so excited states and doping play no part. The cell as a whole is neutral, though a vacancy and an interstitial in it can take opposite charges. Damage counts as lasting if it's still there at the end, however small the barrier to its healing, so much of it may not survive at room temperature. A stronger kick doesn't always leave more damage, and a narrow window of damage can be missed between the kicks that were tried, or below them.", "tests_of_the_method": "The cell's size, the friction and the rules for ending a trajectory were tested without DFT, on 180 thresholds in eight classical models of Si, diamond, SiC, GaN, CdTe, quartz and MgO, against longer runs in cells of about 4,000 atoms with no friction, and with the damage relaxed in both. Of the thresholds for any damage, 60% were the same and 86% within 20%, but 8% differed by over a factor of 1.5, and those for a vacancy and an interstitial did about as well. In the same models a search in steps of 9.5% found a lower window of damage in a tenth of the cases, a median 30% lower. The PAW files' errors at short range are from two free atoms' energy in r²SCAN, in VASP at 400 eV, less that with all electrons, in PySCF. Of 24 relaxed vacancy–interstitial pairs that were drawn at random (in Al2O3, AlN, GaAs, Ge, MgO, Si3N4, SiC, SiGe, SiO2), and run for 0.5 ps at about 250 K, 24 lasted. ", "lab_check": "In oxides this method missed its check against measurements. It sets r²SCAN's least threshold for a vacancy and an interstitial, over 10 to 16 directions, against one study's least threshold for each atom, as measured by irradiation with electrons: Al in Al2O3, 16.4 against 18 eV (−9%, Radiation Effects 74, 181 (1983)); O in Al2O3, 21.6 against 76 eV (−72%, Radiation Effects 74, 181 (1983)); O in MgO, 19.7 against 49 eV (−60%, J. Chem. Phys. 90, 807 (1989)). Other measurements for O in Al2O3 run from 40 to 90 eV. The median error is 60%, against a pass mark of 25%. Of the 3 pairs whose measured values differ by a factor of 1.5 or more, 3 are in the right order, against a mark of 80%, and the error in their log ratios is 81% of those ratios' size, against a mark of 50%. That is 3 of the 6 atoms that were planned, and the rest were left out for their cost and their little use in chips. Our damage may be among any element and has to last only a picosecond or less, whereas a measurement is put down to one element, and sees only defects that last far longer. The cause of the miss isn't known. These lowest pairs were each run for 0.5 ps at about 280 K and at 890 K. That of O in Al2O3 healed in one of its two runs, but the next lowest, at 23.7 eV, lasted, as did the other two.", "crystal_in_r²SCAN": {"name": "HfO2 (monoclinic baddeleyite structure)", "axes_in_which_directions_are_indexed_Å": {"a": [5.091, 0.0, -0.01], "b": [0.0, 5.159, 0.0], "c": [-0.857, 0.0, 5.198]}, "volume_per_atom_Å³": 11.37, "masses_Da": {"Hf": 178.49, "O": 16.0}, "shortest_distance_between_the_supercell's_images_Å": 13.4, "the_struck_atom's_bonds_Å": {"Hf": [2.03, 2.04, 2.13]}, "the_struck_atom's_Bader_charge": -1.28, "mean_Bader_charges": {"Hf": 2.63, "O": -1.32}}, "direction": {"name": "about 3° off [1 0 0], 34° from pointing at a bonded neighbour", "unit_vector": [0.999, 0.046, 0.022], "atoms_near_its_line": [{"element": "Hf", "ahead_Å": 1.67, "aside_Å": 1.17}, {"element": "O", "ahead_Å": 2.41, "aside_Å": 1.64}, {"element": "O", "ahead_Å": 2.79, "aside_Å": 1.05}, {"element": "Hf", "ahead_Å": 4.01, "aside_Å": 1.46}]}, "threshold_displacement_energy_in_r²SCAN": {"for_any_lasting_damage": {"eV": 26.0, "between_eV": [24.8, 27.1]}, "for_a_vacancy_and_an_interstitial": {"eV": 26.0, "between_eV": [24.8, 27.1]}, "about": "Each is the middle of the two kicks that it lies between. The second needs an empty site: one that is left over when as many sites as possible are each given an atom of their own, within 0.8 of their shortest bond, or 0.65 for an atom of another element that has a nearer site. The second is usually sought up to three times the first, or 153 eV. The first also counts switched bonds and swapped atoms, if they cost over 0.5 eV. Either counts damage among any of the crystal's elements, and not only the struck one."}, "kicks_tried_in_r²SCAN": [{"kick_eV": 11.9, "outcome": "no damage: the crystal healed", "farthest_move_of_the_struck_atom_Å": 1.88, "most_kinetic_energy_of_another_atom_eV": 1.6, "fs": 149, "steps": 55, "drift_in_energy_as_percent_of_the_kick": 2.1}, {"kick_eV": 14.3, "outcome": "no damage: the crystal healed", "farthest_move_of_the_struck_atom_Å": 2.4, "most_kinetic_energy_of_another_atom_eV": 1.7, "fs": 252, "steps": 87, "drift_in_energy_as_percent_of_the_kick": 2.1}, {"kick_eV": 17.2, "outcome": "no damage: the crystal healed", "farthest_move_of_the_struck_atom_Å": 2.71, "most_kinetic_energy_of_another_atom_eV": 1.6, "fs": 273, "steps": 97, "drift_in_energy_as_percent_of_the_kick": 2.0}, {"kick_eV": 20.6, "outcome": "no damage: the crystal healed", "farthest_move_of_the_struck_atom_Å": 3.13, "most_kinetic_energy_of_another_atom_eV": 1.6, "fs": 270, "steps": 109, "drift_in_energy_as_percent_of_the_kick": 1.2}, {"kick_eV": 24.8, "outcome": "no damage: the crystal healed", "farthest_move_of_the_struck_atom_Å": 3.49, "most_kinetic_energy_of_another_atom_eV": 3.3, "fs": 249, "steps": 112, "drift_in_energy_as_percent_of_the_kick": 0.0}, {"kick_eV": 27.1, "outcome": "damage (empty sites: 1 O; atoms between sites or sharing one: 1 O; atoms that are shifted, but keep their neighbours: 1 O)", "farthest_move_of_the_struck_atom_Å": 4.79, "most_kinetic_energy_of_another_atom_eV": 4.0, "stored_energy_eV": 4.92, "fs": 625, "steps": 217, "drift_in_energy_as_percent_of_the_kick": 0.0}, {"kick_eV": 29.7, "outcome": "damage (empty sites: 1 O; atoms between sites or sharing one: 1 O; atoms that are shifted, but keep their neighbours: 1 O)", "farthest_move_of_the_struck_atom_Å": 5.02, "most_kinetic_energy_of_another_atom_eV": 5.2, "stored_energy_eV": 4.92, "fs": 683, "steps": 238, "drift_in_energy_as_percent_of_the_kick": 1.6}], "course_of_the_weakest_damaging_kick_in_r²SCAN": {"kick_eV": 27.1, "columns": ["fs", "the struck atom's distance from its site, Å", "its kinetic energy, eV", "the cell's potential energy, eV"], "rows": [[2.49, 0.44, 24.97, 2.12], [3.74, 0.66, 21.99, 5.08], [5.69, 0.95, 16.45, 10.41], [8.66, 1.31, 15.48, 10.19], [12.74, 1.75, 15.21, 9.13], [18.56, 2.38, 13.14, 10.53], [27.69, 3.3, 7.08, 16.18], [42.15, 3.81, 1.53, 17.33], [62.41, 4.11, 0.86, 16.37], [93.14, 4.03, 0.52, 17.49], [138.98, 4.12, 0.87, 15.27], [208.72, 4.65, 0.05, 14.53], [313.71, 4.68, 0.08, 13.05], [467.46, 4.6, 0.01, 10.67]], "highest_potential_energy": {"eV": 18.79, "as_percent_of_the_kick": 69, "fs": 32.1, "the_struck_atom's_distance_from_its_site_Å": 3.61}, "most_kinetic_energy_of_another_atom": {"element": "O", "eV": 4.03, "fs": 47.2}, "closest_approaches_Å": {"Hf–Hf": 2.94, "Hf–O": 1.43, "O–O": 1.41}, "error_of_the_PAW_files_for_two_free_atoms_that_close_as_percent_of_the_kick": {"Hf–O": 1.1, "O–O": 0.2}}, "what_it_leaves_in_r²SCAN": {"kick_eV": 27.1, "the_struck_atom_ends": "on another site of its own element, 4.6 Å from its start", "empty_sites": [{"element": "O", "from_the_struck_atom's_site_Å": 0.0}], "atoms_out_of_place": 2, "those_atoms": [{"atom": "another O (number 28)", "moved_Å": 2.97, "nearest_site": "O", "from_that_site_Å": 1.37, "from_the_nearest_empty_site_or_its_periodic_image_Å": 6.42, "neighbours_Å": [["Hf", 2.03], ["Hf", 2.09], ["Hf", 2.24]]}, {"atom": "another O (number 34)", "moved_Å": 1.05, "nearest_site": "O", "from_that_site_Å": 1.05, "from_the_nearest_empty_site_or_its_periodic_image_Å": 6.43, "neighbours_Å": [["Hf", 2.09], ["Hf", 2.15], ["Hf", 2.18], ["Hf", 2.55]], "note": "It keeps the neighbours that it started with."}], "atoms_that_took_a_like_atom's_site": 1, "stored_energy_eV": 4.92, "stored_as_percent_of_the_kick": 18}, "energies_by_method": {"about": "Single points in VASP, without spin, on the r²SCAN structures from the kick of 27.1 eV, each less the perfect cell's energy in the same method. They show how far the methods agree on the energies behind the threshold, and aren't thresholds themselves.", "potential_energy_of_its_highest_frame": {"r²SCAN": {"eV": 18.79}, "PBEsol": {"eV": 17.73, "percent_over_r²SCAN": -5.7}, "RPBE": {"eV": 18.7, "percent_over_r²SCAN": -0.5}, "HSE06": {"eV": 18.83, "percent_over_r²SCAN": 0.2}, "with_other_settings": {"r²SCAN on four k-points": {"eV": 18.8, "percent_over_r²SCAN": 0.0}}, "the_methods_agree_on_its_sign": true}, "energy_stored_in_the_relaxed_damage": {"r²SCAN": {"eV": 4.92}, "PBEsol": {"eV": 4.72, "percent_over_r²SCAN": -4.0}, "RPBE": {"eV": 4.77, "percent_over_r²SCAN": -3.0}, "HSE06": {"eV": 5.08, "percent_over_r²SCAN": 3.2}, "with_other_settings": {"r²SCAN on four k-points": {"eV": 4.92, "percent_over_r²SCAN": 0.0}}, "the_methods_agree_on_its_sign": true}, "spin": "In r²SCAN, a start from parallel moments on the atoms around the damage finds no lower state with spin."}, "projectiles_from_r²SCAN's_threshold_for_any_damage": {"about": "The least energy with which each could hand a free atom of this element 26.0 eV, in one head-on collision. These aren't a real ion's thresholds: it loses energy on its way in and pushes on several atoms at once, but in a compound can hand on more by way of another element's atom.", "ions_eV": {"H": 117.0, "He": 40.6, "B": 27.0, "F": 26.2, "Ar": 31.8, "As": 44.8, "Xe": 67.1}, "electron_keV": 163.0}, "structures": {"about": "Lengths are in Å, positions are Cartesian, and atoms are counted from 0.", "primitive_cell": {"symbols": ["Hf", "Hf", "Hf", "Hf", "O", "O", "O", "O", "O", "O", "O", "O"], "cell": [[5.0915, 0.0, -0.0104], [0.0, 5.1587, 0.0], [-0.8572, 0.0, 5.1976]], "positions": [[0.4599, 0.216, 4.1151], [3.7744, 4.9427, 1.0721], [3.3457, 2.7954, 3.6709], [0.8885, 2.3634, 1.5163], [0.2476, 3.8289, 0.1092], [3.9866, 1.3299, 5.078], [4.4152, 1.2495, 2.4792], [-0.181, 3.9092, 2.708], [2.0543, 0.856, 0.8077], [2.1799, 4.3027, 4.3795], [2.6085, 3.4354, 1.7807], [1.6257, 1.7234, 3.4065]]}, "struck_atom_of_the_primitive_cell": 8, "supercell_in_primitive_vectors": [[2, 0, 2], [1, -1, -2], [2, 2, 0]], "struck_atom_of_the_supercell": {"number": 8, "starts_at": [2.055, 0.856, 0.809]}, "supercell_after_the_kick_of_27.1_eV": {"symbols": ["Hf", "Hf", "Hf", "Hf", "O", "O", "O", "O", "O", "O", "O", "O", "Hf", "Hf", "Hf", "Hf", "O", "O", "O", "O", "O", "O", "O", "O", "Hf", "Hf", "Hf", "Hf", "O", "O", "O", "O", "O", "O", "O", "O", "Hf", "Hf", "Hf", "Hf", "O", "O", "O", "O", "O", "O", "O", "O", "Hf", "Hf", "Hf", "Hf", "O", "O", "O", "O", "O", "O", "O", "O", "Hf", "Hf", "Hf", "Hf", "O", "O", "O", "O", "O", "O", "O", "O", "Hf", "Hf", "Hf", "Hf", "O", "O", "O", "O", "O", "O", "O", "O", "Hf", "Hf", "Hf", "Hf", "O", "O", "O", "O", "O", "O", "O", "O", "Hf", "Hf", "Hf", "Hf", "O", "O", "O", "O", "O", "O", "O", "O", "Hf", "Hf", "Hf", "Hf", "O", "O", "O", "O", "O", "O", "O", "O", "Hf", "Hf", "Hf", "Hf", "O", "O", "O", "O", "O", "O", "O", "O", "Hf", "Hf", "Hf", "Hf", "O", "O", "O", "O", "O", "O", "O", "O", "Hf", "Hf", "Hf", "Hf", "O", "O", "O", "O", "O", "O", "O", "O", "Hf", "Hf", "Hf", "Hf", "O", "O", "O", "O", "O", "O", "O", "O", "Hf", "Hf", "Hf", "Hf", "O", "O", "O", "O", "O", "O", "O", "O", "Hf", "Hf", "Hf", "Hf", "O", "O", "O", "O", "O", "O", "O", "O"], "cell": [[8.4685, 0.0, 10.3744], [6.806, -5.1587, -10.4056], [10.183, 10.3175, -0.0208]], "positions": [[0.45, 0.2, 4.12], [3.79, 4.92, 1.05], [3.36, 2.74, 3.62], [0.75, 2.54, 1.63], [0.18, 3.88, 0.14], [4.0, 1.32, 5.05], [4.44, 1.21, 2.48], [-0.21, 3.91, 2.74], [5.38, 3.89, 0.06], [2.12, 4.19, 4.34], [2.59, 3.31, 1.66], [1.7, 1.53, 3.18], [6.41, 0.21, -1.11], [9.7, 4.89, -4.1], [9.17, 2.83, -1.41], [6.83, 2.36, -3.71], [6.18, 3.83, -5.12], [9.97, 1.29, -0.14], [10.35, 1.23, -2.74], [5.76, 3.92, -2.53], [8.0, 0.83, -4.41], [8.25, 4.63, -1.12], [8.55, 3.37, -3.45], [7.52, 1.72, -1.8], [5.6, 0.28, 4.05], [8.73, 4.88, 1.03], [8.44, 2.89, 3.74], [6.32, 2.55, 1.42], [8.13, 2.93, 0.58], [9.09, 1.36, 5.1], [9.48, 1.24, 2.49], [4.8, 3.86, 2.67], [7.01, 0.66, 0.86], [7.14, 4.05, 4.75], [7.32, 4.18, 2.4], [6.81, 1.75, 3.29], [4.72, 0.23, 9.29], [8.0, 4.96, 6.35], [7.57, 2.82, 8.91], [5.14, 2.4, 6.71], [4.46, 3.8, 5.28], [8.59, 1.3, 10.41], [8.62, 1.24, 7.68], [4.05, 3.9, 7.89], [6.35, 0.96, 5.92], [6.34, 4.25, 9.65], [6.8, 3.53, 7.17], [5.92, 1.68, 8.59], [5.69, 5.27, 4.04], [8.88, 10.1, 1.08], [8.44, 7.94, 3.65], [5.98, 7.52, 1.48], [5.38, 9.0, 0.09], [9.06, 6.48, 5.07], [9.54, 6.42, 2.46], [4.93, 9.05, 2.7], [7.16, 6.12, 0.66], [7.28, 9.46, 4.37], [7.71, 8.62, 1.77], [6.76, 6.85, 3.37], [11.47, 0.23, -1.12], [14.81, 4.93, -4.14], [14.37, 2.81, -1.54], [11.91, 2.33, -3.7], [11.29, 3.8, -5.1], [15.02, 1.34, -0.12], [15.47, 1.28, -2.7], [10.84, 3.89, -2.49], [13.13, 0.89, -4.45], [13.2, 4.3, -0.83], [13.63, 3.45, -3.43], [12.69, 1.68, -1.83], [10.62, 0.24, 4.1], [13.94, 4.94, 1.05], [13.5, 2.8, 3.64], [11.0, 2.39, 1.49], [10.49, 3.88, 0.11], [14.15, 1.33, 5.06], [14.59, 1.25, 2.48], [9.95, 3.88, 2.7], [12.23, 0.93, 0.77], [12.33, 4.29, 4.36], [12.76, 3.46, 1.77], [11.8, 1.71, 3.38], [9.76, 0.12, 9.16], [13.09, 4.94, 6.23], [12.68, 2.79, 8.86], [10.21, 2.38, 6.72], [9.58, 3.87, 5.33], [13.29, 1.33, 10.24], [13.71, 1.26, 7.64], [9.15, 3.91, 7.94], [11.37, 0.88, 6.01], [11.51, 4.31, 9.54], [11.92, 3.44, 6.97], [10.93, 1.71, 8.65], [11.45, 5.36, -1.09], [14.79, 10.11, -4.13], [14.36, 7.94, -1.54], [11.92, 7.5, -3.71], [11.29, 8.99, -5.11], [15.03, 6.47, -0.15], [15.43, 6.43, -2.73], [10.84, 9.05, -2.55], [13.12, 6.04, -4.41], [13.21, 9.56, -0.71], [13.59, 8.64, -3.38], [12.64, 6.9, -1.8], [10.64, 5.4, 4.08], [14.22, 10.05, 1.1], [13.54, 7.98, 3.64], [11.08, 7.52, 1.48], [10.49, 9.02, 0.08], [14.17, 6.5, 5.04], [14.61, 6.41, 2.45], [10.02, 9.08, 2.68], [12.28, 6.07, 0.78], [12.34, 9.42, 4.4], [12.8, 8.77, 1.79], [11.85, 6.89, 3.36], [9.8, 5.4, 9.32], [13.12, 10.12, 6.23], [12.69, 7.97, 8.83], [10.23, 7.54, 6.7], [9.59, 8.99, 5.29], [13.28, 6.51, 10.23], [13.73, 6.43, 7.62], [9.15, 9.08, 7.88], [11.38, 6.04, 5.97], [11.53, 9.47, 9.55], [11.93, 8.63, 6.96], [10.96, 6.9, 8.59], [15.74, 0.23, 4.11], [19.07, 4.92, 1.04], [18.65, 2.75, 3.64], [16.16, 2.36, 1.49], [15.53, 3.83, 0.08], [19.29, 1.27, 5.0], [19.73, 1.23, 2.4], [15.1, 3.9, 2.67], [17.31, 0.81, 0.81], [17.46, 4.28, 4.35], [17.91, 3.39, 1.73], [16.91, 1.7, 3.39], [16.59, 5.36, -1.11], [19.92, 10.09, -4.18], [19.48, 7.96, -1.56], [17.02, 7.54, -3.7], [16.35, 8.99, -5.1], [20.14, 6.47, -0.16], [20.58, 6.44, -2.76], [15.93, 9.07, -2.51], [18.24, 6.09, -4.48], [18.33, 9.48, -0.88], [18.73, 8.61, -3.44], [17.76, 6.87, -1.82], [15.74, 5.35, 4.09], [19.02, 10.11, 1.05], [18.64, 7.94, 3.64], [16.21, 7.45, 1.5], [15.55, 8.92, 0.07], [19.26, 6.47, 5.05], [19.7, 6.39, 2.44], [15.2, 9.04, 2.66], [17.33, 5.95, 0.8], [17.49, 9.5, 4.29], [17.94, 8.51, 1.72], [16.92, 6.87, 3.4], [14.88, 5.44, 9.19], [18.18, 10.12, 6.2], [17.74, 7.94, 8.83], [15.31, 7.55, 6.63], [14.69, 9.02, 5.23], [18.41, 6.54, 10.25], [18.81, 6.41, 7.64], [14.24, 9.11, 7.84], [16.45, 5.98, 6.01], [16.67, 9.52, 9.54], [17.03, 8.62, 6.89], [15.96, 7.05, 8.55], [20.81, 5.35, 4.08], [24.06, 10.16, 1.04], [23.64, 7.94, 3.68], [21.25, 7.53, 1.47], [20.6, 8.97, 0.07], [24.36, 6.48, 5.06], [24.71, 6.43, 2.48], [20.19, 9.06, 2.67], [22.49, 6.08, 0.75], [22.5, 9.45, 4.38], [22.95, 8.63, 1.8], [21.96, 6.87, 3.38]]}}, "run_times": ["r²SCAN relaxation of the crystal's own cell in VASP (12 atoms): 1,256 s on 16 vCPUs (AMD EPYC).", "r²SCAN relaxation in VASP (192 atoms): 913 s on 32 vCPUs (AMD EPYC).", "a leg of a r²SCAN trajectory in VASP, 18 runs (192 atoms): 429 to 7,403 s each on 32 vCPUs (AMD EPYC, Intel Xeon).", "r²SCAN relaxation after a trajectory, in VASP, 2 runs (192 atoms): 1,166 to 1,195 s each on 32 vCPUs (AMD EPYC, Intel Xeon).", "single points in VASP (r²SCAN, PBEsol, RPBE), 3 runs (192 atoms): 357 to 778 s each on 32 vCPUs (AMD EPYC).", "single point in VASP (r²SCAN), 4 runs (192 atoms): 482 to 2,097 s each on 32 vCPUs (AMD EPYC, Intel Xeon).", "single points in VASP (r²SCAN, HSE06), 3 runs (192 atoms): 2,483 to 2,989 s each on 32 vCPUs (AMD EPYC, Intel Xeon).", "r²SCAN single point in VASP, with Bader's charges by critic2 (192 atoms): 284 s on 32 vCPUs (AMD EPYC)."]}